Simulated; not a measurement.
{"formula": "Sr3MgIr2O9", "space_group": "P-3m1", "property": "lattice thermal conductivity", "of": {"temperature_K": 300}, "method": {"name": "harmonic phonons by finite displacements in r²SCAN", "program": "Our DFT code for the forces and phonopy 4.13 for the interpolation, with our own scripts for the force constants and sums", "known_error": "In our tests of r²SCAN, 11 of 136 crystals with a measured structure had an imaginary mode, and in 7 crystals whose lowest mode was at 20i to 73i cm⁻¹, VASP's lay within 9 cm⁻¹ of it."}, "notes": ["The electrons are smeared by 0.15 eV, which weakens any anomaly that comes from the Fermi surface.", "The k-points can move a metal's low modes far: in our tests a denser mesh raised one by half in one metal, and made a large imaginary one real in another.", "The spectrum is that of this magnetic state, and weak moments that the real metal lacks could hide an instability.", "The values leave out spin–orbit coupling.", "The remaining notes are on the crystal's structure and ground state.", "Without a U, r²SCAN can turn an insulating oxide or halide with moments into a metal.", "The magnetic orders were compared without spin–orbit coupling, which is strong on Ir, and can change which is lowest.", "r²SCAN can give a metal moments that are too large, or that the real one lacks, and can choose the wrong order."], "caution": "Some of these results are doubtful; see the notes after them.", "structure": {"cell": {"a": 5.58, "c": 6.843}, "sites": [["Sr", "1a", 0, 0, 0], ["Sr", "2d", "1/3", "2/3", 0.3445], ["Mg", "1b", 0, 0, 0.5], ["Ir", "2d", "1/3", "2/3", 0.8324], ["O", "3e", 0.5, 0, 0], ["O", "6i", 0.1708, 0.8292, 0.6721]], "relaxed_in": "r²SCAN", "starting_structure": "a calculated one from the Alexandria database"}, "values": {"conductivity_W_per_m_K": null}, "ground_state": {"method": "r²SCAN", "program": "our DFT code", "energy_above_hull_meV_per_atom": 11, "magnetic_order": "antiferromagnetic"}, "notes_on_the_results": {"notes": ["No conductivity was calculated, since the Boltzmann equation needs every phonon to be real.", "The imaginary modes weren't calculated again with more k-points, although too few can make one where the bands are steep.", "There are imaginary modes at 4 of the 4 wavevectors that were calculated. The lowest calculated mode is 128i cm⁻¹ at A. It has 100% of its kinetic energy on O. O moves furthest. So in r²SCAN the crystal would distort at 0 K, but that functional can invent such a mode in a magnetic metal. In our test it gave a stable ferromagnet (hcp Co) a mode of about 250i cm⁻¹ in two codes, where PBEsol has a real one at 266 cm⁻¹.", "The remaining notes are on the crystal's structure and ground state.", "The Ir ions lie on a symmetry axis and, by a rough count from the net moment, may have their d level partly filled, and no run started from a Jahn–Teller distortion that alternates from ion to ion. So r²SCAN could have missed a gap that needs such a distortion, or an order of the orbitals or charges.", "Spin–orbit coupling takes the ground state's density of states at the Fermi level from 0.16 to 0.20 per eV per atom.", "By the formula's charges, its Ir has four 5d electrons, and in an octahedron spin–orbit coupling usually leaves such an ion with no moment (J = 0). So the real crystal may well have no moments on Ir, and no order of them. In our tests K₂OsBr₆ and Ba₂YIrO₆ kept their moments even with the coupling, though both are really non-magnetic (Warzanowski et al., doi:10.1103/PhysRevB.108.125120, 2023; and Hammerath et al., arXiv:1707.06027, 2017)."]}, "run_times": {"this_property": ["Our DFT code, r²SCAN single point, 53 runs (spin-polarised): from 14 s (30 atoms, 144 k-points) to 1.9 min (60 atoms, 72 k-points) on 16 vCPUs (AMD EPYC), summing to 59 min.", "phonopy, phonon spectrum and thermal properties from given force constants (15 atoms): 2 s on 4 vCPUs (AMD EPYC).", "phonopy, phonon density of states from given force constants (15 atoms): 3 s on 4 vCPUs (Intel Xeon).", "Together these used 16 vCPU-hours."]}}